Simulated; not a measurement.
{"formula": "Hf2TiIr2In3", "space_group": "Amm2", "property": "plasma frequency and Fermi velocity", "method": {"name": "r²SCAN", "program": "The DFT code and BoltzTraP2 26.3.1", "known_error": "In our tests on 28 metals, its plasma frequencies missed the measured ones by 13% in the median and were mostly too high, most of all in the magnets Fe and FeSn, at 1.7 and 2.6 times the measured."}, "notes": ["BoltzTraP2 interpolated the bands from 604 irreducible k-points. The sums over the Fermi surface are at 300 K, without spin–orbit coupling. The plasma frequency is Drude's, unscreened. All electrons are taken to have one mean free path λ, which isn't calculated. Correlations that make electrons heavier are left out."], "structure": {"cell": {"a": 3.158, "b": 12.973, "c": 7.436}, "sites": [["Hf", "4d", 0, 0.2101, 0], ["Ti", "2a", 0, 0, 0.37], ["Ir", "4e", 0.5, 0.1625, 0.2933], ["In", "2b", 0.5, 0, 0.0274], ["In", "4e", 0.5, 0.1139, 0.673]], "relaxed_in": "r²SCAN", "starting_structure": "a calculated one from the Open Quantum Materials Database"}, "values": {"plasma_frequency_eV": 2.38, "rms_fermi_velocity_1e5_m_per_s": 3.81, "resistivity_times_mean_free_path_1e-16_ohm_m2": 36.3, "lowest_plasma_frequency_eV": 1.64, "highest_plasma_frequency_eV": 3.27, "resistivity_times_mean_free_path_along_best_axis_1e-16_ohm_m2": 20.8, "resistivity_times_mean_free_path_along_worst_axis_1e-16_ohm_m2": 70.9}, "ground_state": {"method": "r²SCAN", "program": "dft", "energy_above_hull_meV_per_atom": 14, "magnetic_order": "none"}, "notes_on_the_results": {"notes": ["The plasma frequency is 3.27 eV along a, 1.89 along b and 1.64 along c, with a root mean square of 2.38. On their own k-mesh, these sums have 0.28 states per eV and atom at the Fermi level.", "The resistivity times λ is 20.8 × 10⁻¹⁶ Ω m² along a, 48.9 along b and 70.9 along c, with a harmonic mean of 36.3."]}, "run_times": {"this_property": ["r²SCAN single point with band energies (8 atoms, 288 k-points, bands at 93 k-points): 35 s on 4 vCPUs (AMD EPYC).", "r²SCAN single point with band energies, 4 runs (8 atoms, 288 k-points): from 16 s (bands at 234 k-points) to 31 s (bands at 320 k-points) on 16 vCPUs (AMD EPYC), summing to 1.8 min.", "BoltzTraP2, band interpolation and Boltzmann transport, 3 runs (8 atoms, 5 bands): from 6 s (93 irreducible k-points) to 6 s (604 irreducible k-points) on 4 vCPUs (Intel Xeon), summing to 18 s.", "Together these used 32 vCPU-minutes."]}}